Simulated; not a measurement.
{"formula": "Sn4TeS3", "space_group": "Pm", "property": "electronic permittivity and Born charges", "method": {"name": "HSE06 perturbation theory, with the ions held, on the structure from r²SCAN+rVV10", "program": "dft", "known_error": "In our tests of HSE06 on 19 crystals without moments, the electronic permittivity was typically 2% from the measured one, and at worst 35% too low."}, "notes": ["The structure's stability wasn't tested in HSE06.", "The values leave out spin–orbit coupling.", "The remaining notes are on the crystal's structure and ground state.", "Without spin–orbit coupling, a narrow gap in r²SCAN+rVV10 of a compound of Sb, Te, Hg or Tl can be too wide as well as too narrow."], "caution": "Some of these results are doubtful; see the notes after them.", "values": {"electronic_permittivity": null, "refractive_index": null, "principal_refractive_indices": null, "birefringence": null, "reflectance_below_the_gap": null, "electronic_polarisability_Å3_per_formula_unit": null, "electronic_permittivity_tensor": null, "born_charges_e": null}, "structure": {"cell": {"a": 4.664, "b": 4.065, "c": 11.295, "beta": 90.16}, "sites": [["Sn", "1a", 0, 0, 0], ["Sn", "1a", 0.1955, 0, 0.4691], ["Sn", "1b", 0.4037, 0.5, 0.7254], ["Sn", "1b", 0.702, 0.5, 0.2116], ["Te", "1a", 0.8493, 0, 0.7415], ["S", "1a", 0.3414, 0, 0.2413], ["S", "1b", 0.351, 0.5, 0.9572], ["S", "1b", 0.8361, 0.5, 0.4359]], "relaxed_in": "r²SCAN+rVV10", "starting_structure": "a calculated one, made by putting other elements into a structure from the Materials Project or the Crystallography Open Database and relaxing it with the learned potential PET-OMat"}, "ground_state": {"method": "r²SCAN+rVV10", "program": "dft", "energy_above_hull_meV_per_atom": 32, "magnetic_order": "none"}, "notes_on_the_results": {"notes": ["Those differ slightly, which adds to the error of any difference between the runs, and can by itself fail a check.", "The numbers that follow are only as calculated, and are too unsure to count as results. The response to a field didn't converge with the k-points of our usual mesh, and no finer one was run.", "Electronic permittivity ε∞, with the ions held: 14.38 along b, and from 11.93 to 12.68 in the plane of a and c, with a mean of 12.99. Well below the gap and above the vibrations, the mean gives a refractive index of 3.605, and the birefringence is 0.337. Light that passes straight through the layers has indices of 3.560 and 3.792, which differ by 0.232.", "Born charges in e, as means over directions, with their range over an element's sites: Sn +3.39 to +4.16, Te −4.01, S −3.72 to −3.35.", "Where the gap without exact exchange is narrow or closed, as it is here, HSE06's electronic permittivity can be far off."]}, "run_times": {"this_property": ["HSE06 single point (8 atoms, 40 k-points): 14 s on 16 vCPUs (AMD EPYC).", "HSE06 DFPT permittivity and Born charges with their ground state (8 atoms, 40 k-points): 11 min on 16 vCPUs (AMD EPYC).", "r²SCAN DFPT permittivity and Born charges with their ground state (8 atoms, 40 k-points): 33 s on 16 vCPUs (AMD EPYC).", "r²SCAN DFPT permittivity and Born charges with their ground state (8 atoms, 100 k-points, 440-point k-mesh for the density and further k-points of its own for the field's response): 14 min on 4 vCPUs (Intel Xeon 6975P-C).", "Together these used 4.0 vCPU-hours."]}}